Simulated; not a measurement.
{"formula": "K2NiSb2", "space_group": "Cmcm", "property": "band gap", "method": {"name": "HSE06, without phonons or spin–orbit coupling, but for the values that name the coupling", "program": "dft", "known_error": "In our tests on eight compounds of Cr, Fe, Co or Ni without moments, HSE06's gap was always wider than the measured one, by 0.5 to 2.3 eV, about as much as it lay above plain r²SCAN's."}, "notes": ["HSE06's band edges were sought on its k-mesh, at points where the ground state's bands lie at or near their edges, and where its own levels pointed to a narrower gap. So a place that symmetry doesn't fix is usually taken from those bands, and is only rough.", "The change that spin–orbit coupling makes to the gap is from HSE06 made self-consistent with it.", "Coordinates of k are in the reciprocal axes of the conventional cell."], "values": {"band_gap_eV": 1.11, "gap_type": "indirect", "valence_top_at": "zone-boundary point k = (0.5, 0.5, 0.5)", "conduction_bottom_at": "near k = (0.5, 0, 0)", "least_direct_gap_eV": 1.21, "least_direct_gap_at": "near k = (0.5, 0, 0)", "band_gap_with_spin_orbit_eV": 1.11, "least_direct_gap_with_spin_orbit_eV": 1.22}, "structure": {"cell": {"a": 7.091, "b": 13.982, "c": 6.12}, "sites": [["K", "4c", 0, 0.1979, 0.25], ["K", "4c", 0, 0.6064, 0.25], ["Ni", "4a", 0, 0, 0], ["Sb", "8g", 0.1978, 0.8982, 0.25]], "relaxed_in": "r²SCAN+rVV10", "starting_structure": "a calculated one from the Alexandria database"}, "ground_state": {"method": "r²SCAN+rVV10", "program": "dft", "energy_above_hull_meV_per_atom": 34, "band_gap_eV": 0.19, "band_gap_with_spin_orbit_eV": 0.21, "magnetic_order": "none"}, "notes_on_the_results": {"notes": ["The coupling changes the ground state's gap by at most a third, and on average narrows its direct gaps by under a third of the least one, so the bands are taken not to be inverted by it."]}, "run_times": {"this_property": ["HSE06 single point with band energies, 3 runs (10 atoms): from 9 s (3×3×3 k-mesh, bands at 7 k-points) to 12 s (48 k-points, bands at 4 k-points) on 16 vCPUs (AMD EPYC), summing to 31 s.", "HSE06+SOC single point with band energies (10 atoms, 36 k-points, bands at 3 k-points): 3.1 min on 32 vCPUs (Intel Xeon).", "Together these used 1.8 vCPU-hours."]}}